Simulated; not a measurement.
{"formula": "FeSeBr7", "space_group": "Pc", "property": "a calculation that gave no result", "of": {"calculation": "magnetocrystalline anisotropy", "settings": {"functional": "r2SCAN", "self-consistent": false}}, "method": {"name": "magnetocrystalline anisotropy, for the crystal as relaxed in r²SCAN+U+rVV10 (U = 2.5 eV on Fe)", "program": "dft"}, "notes": ["The remaining notes are on the crystal's structure and ground state.", "In our tests on five chlorides and bromides, the gap in r²SCAN with a U was up to 1.5 eV too narrow.", "r²SCAN+U+rVV10 can choose the wrong magnetic order, or give one to a crystal that really has none."], "structure": {"cell": {"a": 6.508, "b": 6.448, "c": 14.611, "beta": 100.38}, "sites": [["Fe", "2a", 0, 0.0054, 0], ["Se", "2a", 0.2778, 0.4242, 0.1637], ["Br", "2a", 0.1246, 0.3704, 0.765], ["Br", "2a", 0.3412, 0.1282, 1.0017], ["Br", "2a", 0.4726, 0.1954, 0.2712], ["Br", "2a", 0.5492, 0.3621, 0.6342], ["Br", "2a", 0.7789, 0.1488, 0.8703], ["Br", "2a", 0.9043, 0.1263, 0.1394], ["Br", "2a", 0.9779, 0.3573, 0.4922]], "relaxed_in": "r²SCAN+U+rVV10 (U = 2.5 eV on Fe)", "starting_structure": "a measured one from the Crystallography Open Database"}, "ground_state": {"method": "r²SCAN+U+rVV10", "program": "dft", "energy_above_hull_meV_per_atom": 18, "magnetic_order": "antiferromagnetic"}, "notes_on_the_results": {"notes": ["The anisotropy is not settled, since the spins' response to spin–orbit coupling comes out unstable. An unstable response may be the method's fault, or the calculated collinear order may be no minimum."]}, "run_times": {"this_calculation": ["r²SCAN single point with force-theorem magnetic anisotropy, stopped by an error, 3 runs (36 atoms, 12 k-points, spin-polarised): 6.2 to 15 min each on 16 vCPUs, summing to 28 min."]}}